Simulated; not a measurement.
{"title": "The residual resistivity of Ta (bcc) with Ir on sites of Ta, 3.0 for each 100 of all its sites", "composition, at.%": {"Ta": 97.0, "Ir": 3.0}, "the perfect crystal": "Ta (bcc), Im-3m (229)", "series": ["The residual resistivity of Ta (bcc) with Ir on sites of Ta", "The residual resistivity of Ta (bcc) with defects, about 3 for each 100 of all the crystal's sites", "The residual resistivity of metals with Ir on sites of the host, about 3 for each 100 of all the crystal's sites"], "method": "The Kubo–Greenwood formula, summed by our own script on the levels and velocities of plane-wave PAW DFT in VASP 6.6.1, in r²SCAN, PBEsol and LDA, all on structures that PBEsol relaxed at 400 eV on 2×2×2 k-points. Each method has one self-consistent run on each cell, on 8 other inequivalent k-points, at 400 eV, with a Gaussian smearing of 0.1 eV and the PBE PAW datasets Ta and Ir. The runs have no spin, and no moments were tried. A periodic cell conducts perfectly by itself, so each one's conductivity, as a mean over directions, was summed with an added scattering rate η of 0.1 to 0.5 eV (a Lorentzian's half width), and fitted to 1/(ρ + aη) + cη. The result is the cells' mean ρ, and the extrapolation is our own. The atoms are at rest, so it leaves out phonons, as well as grain boundaries, surfaces, spin–orbit coupling and localisation beyond the cell.", "structures found by": "Three supercells of different shapes each had 200 Ta sites. In each, 6 random Ta atoms were replaced by Ir. Each cell was shaken and relaxed on the learned potential PET-MAD, and PBEsol then relaxed its atoms and its cell. The disorder is frozen in, and wasn't annealed. We didn't calculate whether the crystal would hold so much, or would hold it in this form, so a real film may instead have other defects, clusters or a second phase.", "our tests": "We compared about 680 of our results with about 3 defects for each 100 sites, in PBEsol, with the dilute limit by another method and program, which they needn't match exactly. In hosts with ample carriers, about 530 defects with no spin gave a median of 0.99 times that limit, with four fifths between 0.78 and 1.22 times, and all between 0.3 and 2.5. Another 70 weak scatterers, whose limit is under 5 µΩ·cm, gave 0.8 to 2.3 times, and 34 that were run with spin 0.2 to 1.9. In semimetals and other hosts with few carriers, 46 gave 0.1 to 3.3 times. That leaves out the cases that we call unresolved and ten whose guests lay in another place, and no larger amount was compared. The functionals share these errors, so their spread is no bound on them.", "lab check": "This method narrowly passed its lab check on crystals. r²SCAN (or PBEsol, for three with moments) was off by a factor of 1.32 on average, where our limit for passing is 1.35, against the measured residual resistivities of 21 crystals with 2 to 26% of vacancies or solutes. It gave 0.6 to 1.3 times the measured value, but 3.5 times for one nitride whose perfect crystal is unstable. It put in the right order all ten pairs that differ only in amount, and whose measured values differ by over 20%. None had interstitials or exchanged atoms, and none was of NiAl, TiN, Ru, Mo, Rh or Ir.", "results": {"r²SCAN": {"the residual resistivity, in µΩ·cm": 6.3, "the same from each cell alone, µΩ·cm": [5.7, 7.1, 6.1], "the same from η of 0.2 to 0.6 eV, µΩ·cm": 6.6, "the same for the perfect crystal, which should give zero, µΩ·cm": 0.0, "states at the Fermi level, per eV and atom": 1.1, "the perfect crystal's states there": 1.2}, "PBEsol": {"the residual resistivity, in µΩ·cm": 6.5, "the same from each cell alone, µΩ·cm": [6.2, 7.3, 6.1], "the same from η of 0.2 to 0.6 eV, µΩ·cm": 6.9, "the same for the perfect crystal, which should give zero, µΩ·cm": 0.0, "states at the Fermi level, per eV and atom": 1.1, "the perfect crystal's states there": 1.3}, "LDA": {"the residual resistivity, in µΩ·cm": 6.7, "the same from each cell alone, µΩ·cm": [6.8, 7.3, 6.0], "the same from η of 0.2 to 0.6 eV, µΩ·cm": 7.2, "the same for the perfect crystal, which should give zero, µΩ·cm": 0.0, "states at the Fermi level, per eV and atom": 1.1, "the perfect crystal's states there": 1.3}}, "the methods' range, as % of their mean": 6, "the resistivity over the number of defects for each 100 of all the sites, µΩ·cm": {"r²SCAN": 2.1, "PBEsol": 2.2, "LDA": 2.2}, "each element's rough share of the states at the Fermi level within the atoms' spheres, in r²SCAN, %": {"Ta": 99, "Ir": 1}, "the relaxed cells, in PBEsol": {"density, g/cm³": 17.3, "the perfect crystal's density, g/cm³": 17.1, "swelling over the perfect crystal with as many sites, % by volume (unsure by 0.5 points or more)": -0.9, "the largest principal strain of any cell against the perfect crystal, at equal volumes, % (unsure by up to 2 points)": 0.2, "rms move of the atoms from their sites, Å": 0.03, "shortest and typical distance from an atom of the first element to the nearest of the second, Å": {"Ir–Ir": [2.94, 4.71], "Ir–Ta": [2.73, 2.77], "Ta–Ta": [2.77, 2.81]}}, "the first cell": {"vectors, Å": [[-3.259, -6.522, -13.048], [3.25, -13.055, 6.532], [-14.693, -1.644, 4.907]], "atoms, Å": [["Ta", -9.77, -19.62, -3.26], ["Ta", -8.17, -17.94, -4.86], ["Ta", -6.55, -16.31, -6.52], ["Ta", -6.56, -19.59, -3.26], ["Ta", -4.92, -17.95, -4.88], ["Ta", -3.28, -16.32, -6.52], ["Ta", -1.63, -14.68, -8.15], ["Ta", -1.64, -17.95, -4.89], ["Ta", -14.69, -14.69, -4.88], ["Ta", -13.06, -13.06, -6.52], ["Ta", -14.68, -17.96, -1.61], ["Ta", -13.04, -16.33, -3.24], ["Ta", -11.41, -14.69, -4.88], ["Ta", -9.79, -13.04, -6.51], ["Ta", -8.18, -11.41, -8.18], ["Ta", -6.53, -9.78, -9.78], ["Ta", -4.88, -8.16, -11.42], ["Ta", -13.05, -19.59, 0.01], ["Ta", -11.4, -17.95, -1.61], ["Ta", -9.79, -16.31, -3.27], ["Ta", -8.17, -14.69, -4.88], ["Ta", -6.56, -13.03, -6.51], ["Ta", -4.91, -11.42, -8.15], ["Ta", -3.26, -9.79, -9.79], ["Ta", -8.19, -17.96, -1.62], ["Ta", -6.55, -16.31, -3.25], ["Ta", -4.92, -14.67, -4.88], ["Ta", -3.28, -13.05, -6.51], ["Ta", -1.63, -11.42, -8.13], ["Ta", -4.93, -17.95, -1.62], ["Ta", -3.29, -16.32, -3.25], ["Ta", -1.65, -14.68, -4.89], ["Ta", 0.0, -16.31, -3.26], ["Ta", -16.31, -9.81, -6.52], ["Ta", -14.67, -8.19, -8.15], ["Ta", -14.7, -11.44, -4.88], ["Ta", -13.05, -9.82, -6.49], ["Ta", -11.46, -8.2, -8.17], ["Ta", -14.68, -14.7, -1.61], ["Ta", -13.05, -13.06, -3.24], ["Ta", -11.44, -11.43, -4.88], ["Ta", -9.81, -9.81, -6.52], ["Ta", -8.19, -8.17, -8.16], ["Ta", -6.53, -6.53, -9.79], ["Ta", -13.06, -16.33, 0.02], ["Ta", -11.4, -14.71, -1.6], ["Ta", -9.78, -13.04, -3.26], ["Ta", -6.57, -9.81, -6.51], ["Ta", -4.9, -8.16, -8.15], ["Ta", -3.25, -6.52, -9.79], ["Ta", -11.4, -17.94, 1.63], ["Ta", -8.18, -14.69, -1.61], ["Ta", -6.56, -13.03, -3.26], ["Ta", -4.9, -11.42, -4.9], ["Ta", -3.27, -9.79, -6.51], ["Ta", -16.32, -9.8, -3.24], ["Ta", -8.18, -17.94, 1.62], ["Ta", -6.53, -16.32, 0.0], ["Ta", -4.93, -14.68, -1.62], ["Ta", -3.29, -13.05, -3.25], ["Ta", -1.63, -11.42, -4.88], ["Ta", -3.27, -16.31, 0.01], ["Ta", -1.65, -14.68, -1.62], ["Ta", 0.0, -13.06, -3.25], ["Ta", -0.01, -16.32, 0.01], ["Ta", -14.68, -8.17, -4.89], ["Ta", -13.05, -6.57, -6.54], ["Ta", -14.68, -11.43, -1.6], ["Ta", -13.05, -9.8, -3.23], ["Ta", -11.43, -8.17, -4.89], ["Ta", -9.81, -6.54, -6.53], ["Ta", -13.05, -13.08, 0.02], ["Ta", -11.41, -11.43, -1.61], ["Ta", -9.78, -9.81, -3.27], ["Ta", -8.18, -8.15, -4.89], ["Ta", -6.55, -6.54, -6.52], ["Ta", -4.89, -4.9, -8.15], ["Ta", -13.05, -16.33, 3.28], ["Ta", -11.4, -14.72, 1.63], ["Ta", -9.79, -13.05, 0.01], ["Ta", -8.17, -11.42, -1.59], ["Ta", -6.56, -9.81, -3.27], ["Ta", -4.92, -8.17, -4.89], ["Ta", -3.26, -6.53, -6.52], ["Ta", -9.78, -16.33, 3.3], ["Ta", -8.17, -14.7, 1.63], ["Ta", -6.54, -13.04, 0.02], ["Ta", -4.92, -11.42, -1.65], ["Ta", -3.28, -9.79, -3.25], ["Ta", -1.63, -8.15, -4.88], ["Ta", -6.55, -16.31, 3.26], ["Ta", -4.92, -14.7, 1.62], ["Ta", -3.3, -13.03, 0.02], ["Ta", -1.65, -11.42, -1.62], ["Ta", -14.69, -11.43, 1.66], ["Ta", -1.65, -14.68, 1.64], ["Ta", -0.01, -13.05, 0.01], ["Ta", 1.63, -14.69, 1.65], ["Ta", -16.3, -6.53, -3.25], ["Ta", -14.68, -8.16, -1.61], ["Ta", -13.04, -6.52, -3.27], ["Ta", -13.05, -9.78, 0.03], ["Ta", -11.42, -8.16, -1.61], ["Ta", -9.8, -6.53, -3.26], ["Ta", -8.18, -4.9, -4.9], ["Ta", -13.06, -13.09, 3.28], ["Ta", -11.44, -11.44, 1.65], ["Ta", -9.79, -9.78, 0.02], ["Ta", -8.17, -8.17, -1.62], ["Ta", -6.55, -6.54, -3.26], ["Ta", -4.91, -4.9, -4.88], ["Ta", -11.41, -14.71, 4.92], ["Ta", -9.79, -13.07, 3.28], ["Ta", -8.19, -11.44, 1.65], ["Ta", -6.53, -9.81, 0.02], ["Ta", -4.92, -8.17, -1.62], ["Ta", -3.27, -6.53, -3.25], ["Ta", -1.62, -4.89, -4.88], ["Ta", -9.77, -16.33, 6.59], ["Ta", -8.14, -14.7, 4.93], ["Ta", -6.52, -13.05, 3.26], ["Ta", -3.3, -9.81, 0.02], ["Ta", -1.64, -8.16, -1.62], ["Ta", -4.92, -14.68, 4.88], ["Ta", -3.3, -13.04, 3.25], ["Ta", -1.63, -11.42, 1.64], ["Ta", -0.01, -9.79, 0.0], ["Ta", -1.66, -14.68, 4.9], ["Ta", -0.02, -13.05, 3.27], ["Ta", -13.05, -13.07, 6.55], ["Ta", -14.67, -4.9, -1.61], ["Ta", -14.67, -8.15, 1.67], ["Ta", -13.05, -6.53, 0.01], ["Ta", -11.41, -4.89, -1.61], ["Ta", -13.06, -9.82, 3.28], ["Ta", -11.44, -8.15, 1.67], ["Ta", -9.8, -6.51, 0.04], ["Ta", -8.17, -4.88, -1.6], ["Ta", -6.55, -3.25, -3.26], ["Ta", -11.43, -11.44, 4.91], ["Ta", -9.8, -9.81, 3.28], ["Ta", -8.17, -8.17, 1.65], ["Ta", -6.55, -6.52, 0.02], ["Ta", -4.93, -4.89, -1.62], ["Ta", -3.27, -3.27, -3.26], ["Ta", -11.43, -14.71, 8.19], ["Ta", -9.78, -13.08, 6.56], ["Ta", -8.15, -11.44, 4.9], ["Ta", -6.53, -9.81, 3.26], ["Ta", -4.92, -8.14, 1.63], ["Ta", -3.28, -6.53, 0.0], ["Ta", -1.65, -4.9, -1.62], ["Ta", -8.13, -14.74, 8.22], ["Ta", -6.52, -13.07, 6.55], ["Ta", -4.91, -11.43, 4.92], ["Ta", -3.3, -9.8, 3.25], ["Ta", -1.65, -8.16, 1.63], ["Ta", 0.01, -6.51, -0.01], ["Ta", -3.31, -13.07, 6.55], ["Ta", -1.67, -11.43, 4.9], ["Ta", -0.02, -9.79, 3.26], ["Ta", -0.02, -13.06, 6.53], ["Ta", 1.62, -11.42, 4.9], ["Ta", -14.67, -4.92, 1.67], ["Ta", -11.43, -4.91, 1.69], ["Ta", -9.77, -3.24, 0.04], ["Ta", -13.06, -9.8, 6.54], ["Ta", -11.45, -8.15, 4.9], ["Ta", -9.79, -6.55, 3.28], ["Ta", -8.21, -4.87, 1.68], ["Ta", -6.55, -3.24, 0.01], ["Ta", -11.42, -11.44, 8.17], ["Ta", -9.79, -9.8, 6.54], ["Ta", -8.17, -8.16, 4.9], ["Ta", -6.54, -6.51, 3.27], ["Ta", -4.93, -4.87, 1.62], ["Ta", -3.27, -3.26, 0.0], ["Ta", -1.64, -1.64, -1.63], ["Ta", -9.77, -13.07, 9.81], ["Ta", -8.14, -11.45, 8.18], ["Ta", -6.53, -9.8, 6.52], ["Ta", -4.91, -8.16, 4.9], ["Ta", -3.29, -6.53, 3.27], ["Ta", -1.63, -4.9, 1.63], ["Ta", 0.02, -3.28, -0.01], ["Ta", -1.66, -8.16, 4.9], ["Ta", -0.01, -6.53, 3.26], ["Ta", -13.06, -3.27, 3.28], ["Ta", -13.06, -6.54, 6.56], ["Ta", -11.43, -4.91, 4.88], ["Ta", -8.19, -4.9, 4.9], ["Ta", -6.57, -3.24, 3.24], ["Ta", -4.89, -1.64, 1.63], ["Ta", -14.67, -1.65, 4.9], ["Ir", -8.18, -11.42, -4.89], ["Ir", -9.79, -16.33, 0.01], ["Ir", -4.91, -11.42, 1.63], ["Ir", -13.06, -6.54, 3.28], ["Ir", -9.83, -3.32, 3.31], ["Ir", -8.13, -1.6, 1.61]]}, "run_times": ["relaxations with the learned potential PET-MAD, and not DFT, 4 runs (200 atoms): 25 to 104 s each on 4 vCPUs (AMD EPYC).", "PBEsol relaxation, in VASP, 8 runs (200 atoms): 259 to 2,471 s each on 32 vCPUs (AMD EPYC).", "r²SCAN single point with optical matrix elements, in VASP, 6 runs (200 atoms): 3,623 to 6,364 s each on 32 vCPUs (AMD EPYC, Intel Xeon).", "PBEsol single point with optical matrix elements, in VASP, 6 runs (200 atoms): 925 to 2,768 s each on 32 vCPUs (AMD EPYC, Intel Xeon).", "LDA single point with optical matrix elements, in VASP, 6 runs (200 atoms): 1,363 to 3,212 s each on 32 vCPUs (AMD EPYC, Intel Xeon)."]}